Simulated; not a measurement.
{"formula": "V2AlC", "space_group": "P6_3/mmc", "property": "sound speeds, the Debye temperature, and rough estimates of the thermal conductivity", "method": {"name": "Christoffel's equation for sound, starting from the crystal as relaxed in AM05", "program": "VASP 6.6.1", "run_in": "AM05", "by_quantity": ["Debye temperature, longitudinal speed of sound, transverse speed of sound: AM05, from the elastic constants"], "in_general": "The elastic constants, from strained cells in the ground state's own method, give the speeds and the Debye temperature. Cahill's model gives the conductivity of a glass, and Slack's formula a rough one for the crystal, with no scattering calculated and the anharmonicity guessed from Poisson's ratio. In our test on 51 measured crystals, with r²SCAN's elastic constants, Slack's was typically off by a factor of 2.6, either way. The ground state's own program gives the stresses. Our own scripts fit the elastic constants to them, and apply the published formulas."}, "structure": {"cell": {"a": 2.875, "c": 13.04}, "sites": [["V", "4f", "1/3", "2/3", 0.5849], ["Al", "2c", "1/3", "2/3", 0.25], ["C", "2a", 0, 0, 0]], "relaxed_in": "AM05", "starting_structure": "a calculated one from the Materials Project"}, "values": {"longitudinal_sound_speed_of_a_polycrystal_in_km/s": 8.65, "shear_sound_speed_of_a_polycrystal_in_km/s": 5.35, "Debye_mean_of_the_sound_speeds_in_km/s": 5.89, "highest_sound_speed_in_any_direction_in_km/s": 8.83, "lowest_sound_speed_in_any_direction_in_km/s": 4.95, "acoustic_impedance_of_a_polycrystal_in_MRayl": 43.4, "Debye_temperature_from_the_elastic_constants_in_K": 773, "least_lattice_thermal_conductivity_at_300_K_by_Cahill's_model_in_W/(m_K)": 1.5, "lattice_thermal_conductivity_at_300_K_by_Slack's_formula_in_W/(m_K)": null}, "notes_on_the_results": {"notes": ["Sound, from the elastic constants by VASP's AM05: in a polycrystal 8.65 km/s lengthwise and 5.35 in shear, from a bulk modulus of 185 GPa, a shear modulus of 143 GPa and a density of 5.01 g/cm³. Its acoustic impedance is 43.4 MRayl.", "The three waves' speeds in km/s are 8.53, 5.64 and 5.34 along a; 8.27, 5.64 and 5.64 along c. Over all directions they range from 4.95 to 8.83.", "Debye temperature: 773 K, from a mean speed of 5.89 km/s, which is over the single crystal's directions and weights the slowest waves most.", "Cahill's model gives 1.50 W/(m K) at 300 K for the conductivity that its lattice would have as a glass, which is roughly the least that it could have.", "In AM05 it is a metal, whose electrons carry and scatter heat, so Slack's estimate is left out."]}, "run_times": {"this_calculation": ["The learned potential PET-OMat, finite-difference Hessian to precondition DFT's relaxation, 4 runs (8 atoms): 9 to 10 s each on 4 vCPUs (AMD EPYC), summing to 39 s.", "VASP, AM05 relaxation in a fixed cell for the elastic constants, 4 runs (8 atoms, 3,174 k-points, 3 steps): 5.0 to 31 min each on 16 vCPUs, summing to 59 min.", "Together these used 16 vCPU-hours."]}}